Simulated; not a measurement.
{"formula": "CeS2", "space_group": "Pnma", "property": "a calculation that gave no result", "of": {"calculation": "harmonic phonons", "settings": {"functional": "r2SCAN", "listed": true}}, "method": {"name": "harmonic phonons, for the crystal as relaxed in r²SCAN", "program": "dft"}, "notes": ["The remaining notes are on the crystal's structure and ground state.", "r²SCAN leaves the 4f electron of trivalent Ce at the Fermi level, which can make an insulator a metal. A partly filled 4f shell has several states in r²SCAN, and a calculation can end in one that is up to 0.1 eV per atom above the lowest.", "r²SCAN can give a metal moments that are too large, or that the real one lacks, and can choose the wrong order."], "caution": "The crystal's structure or ground state is in some doubt; see the notes after the results.", "structure": {"cell": {"a": 8.08, "b": 16.289, "c": 4.105}, "sites": [["Ce", "8d", 0.1292, 0.1115, 0.2198], ["S", "4c", 0.1018, 0.25, 0.6612], ["S", "4c", 0.3936, 0.25, 0.1458], ["S", "8d", 0.1252, 0.5671, 0.241]], "relaxed_in": "r²SCAN", "starting_structure": "a measured one from the Crystallography Open Database"}, "ground_state": {"method": "r²SCAN", "program": "dft", "energy_above_hull_meV_per_atom": 7, "magnetic_order": "ferromagnetic", "kind_of_order_is_decided_in_this_method": false}, "notes_on_the_results": {"notes": ["It was stopped before it finished.", "The remaining notes are on the crystal's structure and ground state.", "The crystal's relaxation moved far from the starting structure.", "The magnetic order is undecided, since the lowest states are too close to rank with confidence.", "The ground state's bands, in r²SCAN, touch or overlap only slightly, and that functional can close a real gap."]}, "run_times": {"this_calculation": ["r²SCAN single point, 17 runs (24 atoms, 96 k-points, spin-polarised): 9.3 min to 1.8 h each on 16 vCPUs (AMD EPYC), summing to 21 h.", "r²SCAN single point, with its SCF unconverged, 61 runs (spin-polarised): from 18 min (24 atoms, 96 k-points) to 1.9 h (48 atoms, 48 k-points) on 16 vCPUs (AMD EPYC), summing to 97 h.", "Together these used 1898 vCPU-hours."]}}